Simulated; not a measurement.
{"property": "adsorption energy", "adsorbate": "SiI4", "adsorbate_name": "silicon tetraiodide", "adsorbate_formula": "I4Si", "surface": "a free monolayer of MoS₂", "series": ["Adsorption of the compounds SiX4 on a free monolayer of MoS₂, changing the ligands", "Adsorption of the compounds MI4 on a free monolayer of MoS₂, changing the central atom M"], "definition": "The energy of the slab with one adsorbate, less those of the relaxed clean slab and the free adsorbate, so that a negative one means binding. It has no zero-point, thermal or spin–orbit term.", "method": "Plane-wave PAW DFT, with a dipole correction and Gaussian smearing of 0.01 eV, extrapolated to none. r²SCAN+rVV10 relaxed the slabs at a cutoff of 570 eV with a shifted 2×2 mesh. rev-vdW-DF2, RPBE-D3, HSE06-D3 and ωB97M-V are self-consistent single points on those structures, at 510 eV (570 for ωB97M-V). D3 is the dftd3 library's, with zero damping for RPBE and Becke–Johnson damping for HSE06. The free adsorbate is in a box, at Γ. The DFT code's cutoffs are the middle of a smooth edge, and its single points have its search for lower electronic states. The slab's runs have no spin, and that with the adsorbate was tested for a magnetic state.", "slab": "The sheet has the bulk crystal's lattice, and one atom is held so that it can't drift. Its cell has 32 S and 16 Mo, and one adsorbate on one side, which is 0.72 per nm².", "search": "The learned potential PET-MAD with D3 and another learned potential proposed poses from 208 starts and 48 further moves. DFT took a few steps in 10 trials, and went on to relax 4. The search was for the whole molecule, and didn't look for its reactions, whose products may lie much lower. Starts were put in contact, so a barrier may lie between the gas and a structure here.", "known_errors": "Against 9 measured energies of hydrocarbons, N₂ and CO on graphite or graphene, r²SCAN+rVV10 passed our check. It missed them by 0.01 eV on average (3% of their mean), and changes between like cases by 0.02 eV (7%). The other methods' errors in the energies were 6% in rev-vdW-DF2 and 6% in RPBE-D3. None of those adsorbates had I or Si, so this case counts as unchecked. In 76 adsorptions of molecules on silicon and, less often, its oxide and nitride, mostly weak ones, the mean differences from our values corrected to CCSD(T) were 8% (0.05 eV) for r²SCAN+rVV10, 10% for rev-vdW-DF2, 12% for ωB97M-V, 15% for RPBE-D3 and 17% for HSE06-D3. In 70 random cases, two searches that were at least as thorough as this one differed by over 0.05 eV in five (by up to 1.2 eV, or about 50%), and in a sixth only one of them found a minimum with the molecule whole. So a lower structure is missed in a few per cent or more. In 25 cases, 1.3 to 2 times the area moved the energy by 0.02 eV on average (1%), and 0.19 at most. In 27 cases on nine crystalline faces, a slab half as thick again moved it by 0.01 eV on average (1%) and 0.08 at most, but on rutile TiO₂(110) the thickness moved it by up to 0.3 eV (12%).", "adsorption_energy_eV": {"r²SCAN+rVV10": -0.55, "rev-vdW-DF2": -0.55, "RPBE-D3": -0.65, "HSE06-D3": -1.03, "ωB97M-V": -0.7}, "agreement": "The 5 functionals agree on the sign. They span 0.48 eV, or 87% of r²SCAN+rVV10's value.", "log10_of_the_desorption_rate_per_s": {"about": "Only an estimate, which takes the binding energy for the barrier. Its prefactor of 1e16 per second is assumed, and could be off by two or three powers of ten. Each 0.1 eV of error in the energy is about another, and r²SCAN+rVV10 mostly binds too strongly, so the true rate is probably higher, and may lie outside the range. A reaction may come first.", "150 °C": {"r²SCAN+rVV10": 9, "range_over_the_functionals": [4, 9]}, "300 °C": {"r²SCAN+rVV10": 11, "range_over_the_functionals": [7, 11]}}, "in_r²SCAN+rVV10": {"geometry": {"about": "A bond here is a distance within 0.4 Å of the sum of two covalent radii, or 0.3 Å with H.", "binding": "No atom of it is within bonding distance of the surface, and it has no ordinary hydrogen bond.", "pair_that_comes_nearest_to_a_bond_ang": {"adsorbate I to surface S": 3.73}, "height_of_its_lowest_I_over_the_outermost_S_ang": 3.46, "its_most_changed_bonds_free_and_adsorbed_ang": {"I–Si": [[2.438, 2.436], [2.438, 2.44], [2.438, 2.439], [2.438, 2.439]]}, "largest_move_in_the_slab_but_for_H_ang": {"S": 0.01}, "shortest_distance_to_its_periodic_images_ang": 8.72}, "parts_of_the_energy_eV": {"straining_the_slab": 0.0, "straining_the_adsorbate": 0.0, "joining_the_two_in_those_shapes": -0.55}, "rVV10's_term_within_the_whole_eV": -0.44, "bader_charges_e": {"net_on_the_adsorbate's_atoms": 0.05}, "dipole_of_the_free_adsorbate_debye": 0.02, "shift_of_the_vacuum_level_on_adsorption_eV": -0.1, "vibrations": {"about": "Harmonic and unscaled. The slab is fixed. Modes against the surface are rough, and those under 100 cm⁻¹ aren't listed.", "free_per_cm": [404, 402, 402, 168], "adsorbed_per_cm": [407, 395, 395, 168], "change_of_zero_point_energy_on_adsorption_eV": 0.01}, "structure": {"about": "In Å, from the slab's nearest atom, with z along the outward normal.", "cell_ang": [[12.693, 0.0, 0.0], [-6.346, 10.992, 0.0], [0.0, 0.0, 24.0]], "adsorbate": ["Si -0.02 -3.65 4.31", "I 1.94 -4.83 3.48", "I -0.02 -3.63 6.75", "I 0.01 -1.36 3.47", "I -2.03 -4.77 3.49"], "nearest_atoms_of_the_slab": ["S 0.00 0.00 0.00", "S -3.18 -5.51 0.00", "S 3.18 -5.51 0.00", "S 0.00 -5.50 0.01", "S 1.59 -2.75 0.01", "S -1.59 -2.75 0.01", "S -4.76 -2.76 0.01", "S 3.17 -0.01 0.01", "S 1.59 -8.25 0.01", "S -3.17 -0.01 0.01"]}}, "orbital_levels_from_the_vacuum_eV": {"about": "A thin slab's edges differ from a thick crystal's, and may be those of either face. An empty level within 1.2 eV of the vacuum is left out.", "r²SCAN+rVV10": {"clean_slab_over_the_whole_zone": {"highest_filled": -6.16, "lowest_empty": -4.4}, "free_adsorbate": {"highest_filled": -6.88, "lowest_empty": -3.25}, "clean_slab_on_the_mesh": {"highest_filled": -6.19, "lowest_empty": -4.34}, "with_the_adsorbate_on_the_mesh": {"highest_filled": -6.06, "lowest_empty": -4.24, "shares_of_those_on_the_adsorbate": [0.03, 0.0]}}, "HSE06": {"clean_slab_over_the_whole_zone": {"highest_filled": -6.38, "lowest_empty": -4.23}, "free_adsorbate": {"highest_filled": -7.33, "lowest_empty": -3.08}, "clean_slab_on_the_mesh": {"highest_filled": -6.44, "lowest_empty": -4.16}, "with_the_adsorbate_on_the_mesh": {"highest_filled": -6.36, "lowest_empty": -4.1, "shares_of_those_on_the_adsorbate": [0.03, 0.0]}}}, "runs_below": "They are those on the slab with its adsorbate, and any that ran out of memory. The references' had like inputs, and are left out with their warnings. The first steps were stopped after six on purpose, which the DFT code can call a failure.", "run_times": ["relaxations with a learned potential, and not DFT (53 atoms): 6 s on one shared H100.", "search for poses with the learned potential PET-MAD-S 1.6.0 and D3 (53 atoms): 407 s on 16 vCPUs (AMD EPYC).", "r²SCAN+rVV10 first steps from several poses in the DFT code, 3 runs (53 atoms): 827 to 1,560 s each on 8 vCPUs (Intel Xeon).", "r²SCAN+rVV10 relaxation, 2 runs (53 atoms): 36 to 47 s each on 8 vCPUs (AMD EPYC).", "r²SCAN+rVV10 forces at displaced structures, for vibrations, in the DFT code (53 atoms): 2,273 s on 8 vCPUs (Intel Xeon).", "r²SCAN+rVV10 single point, 2 runs (53 atoms): 493 to 584 s each on 8 vCPUs (AMD EPYC).", "rev-vdW-DF2 and RPBE single points (53 atoms): 55 s on 8 vCPUs (AMD EPYC).", "HSE06 single point (53 atoms): 964 s on 8 vCPUs (Intel Xeon).", "run in the DFT code that needed more memory: 2,049 s on 8 vCPUs (AMD EPYC).", "ωB97M-V single point (53 atoms): 2,344 s on 16 vCPUs (Intel Xeon)."]}